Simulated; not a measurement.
{"material": "Sb(0001) on NaCl(110) (rock salt structure)", "family": "metal films on oxides and halides", "design": {"metal": "Sb(0001)", "substrate": "NaCl(110)"}, "interface": "Sb(0001) on NaCl(110) (rock salt structure)", "metal_structure": "α-arsenic", "model": "A clean film on a clean face, at 0 K. It is strained to a common cell with at least six of its atoms to a layer, and never to a smaller one or a multiple of that, even where the two lattices match, so it usually meets the face at many different sites. The work of adhesion is the work to part them, or twice the metal's surface energy if that is less. The contact angle follows from it by the Young–Dupré equation.", "method": "r²SCAN+rVV10 with PAW at 450 eV, in the DFT code. The learned potential PET-MAD searched for the face's reconstruction and the film's placing, and DFT relaxed the lowest that it found, with the ceramic's lower half held and the film's outer layers rigid. There is no dipole correction. Each material's crystal and surface energy, and an insulator's band edges, were calculated once beforehand, and aren't among this design's timed runs.", "check_against_measurements": {"summary": "The work of adhesion was compared with published wetting, mostly read at second hand (Harding 1970, Ogino 1973, Li 1992, Gladkikh 2015, and others). Nearly all is of liquid drops, whose works were divided by 0.78, the median ratio of the liquids' measured tensions to the calculated surface energies. On 46 pairs, changes were 0.73 J/m² off, against 0.84 for predicting none, but changes of substrate alone were no better than predicting none, and Fe, Co and Ni on silica came out about 1 J/m² too low. So the least change is supported only for a change of metal. A single contact angle, fitted to all pairs, does better, at 0.60. Pairs that reacted in the laboratory were left out, though some are allowed here, such as Ti on MgO. The angle was not scored, and the height and the barrier are unchecked. Three pairs that were found later, on Y₂O₃ and BaTiO₃, were missed by 0.4 to 0.6 J/m², and leave those figures nearly as they are. Only 16 of the listed crystals were compared, so the rest are unchecked, as are films of Sb, Bi and compounds.", "properties": {"work of adhesion": {"bar": "missed, with an error in a change of 0.73 J/m² where at most 0.45 was allowed, and 73% of signs right where 80% were needed", "least_change_taken_as_resolved": "0.8 J/m²"}}, "failed": {"a work of adhesion's change between two substrates": "an error in a change of 0.68 J/m², against a bar of 0.45 and 0.60 for predicting no change"}}, "work_of_adhesion_J_per_m2": 0.26, "work_to_part_J_per_m2": 0.26, "work_to_part_before_sides_relax_J_per_m2": 0.27, "work_to_part_by_PET_MAD_J_per_m2": 0.14, "given_back_as_sides_relax_J_per_m2": {"film": 0.0, "ceramic": 0.0}, "contact_angle_degrees": 98, "metal_surface_energy_J_per_m2": 0.3, "ceramic_surface_energy_mean_of_both_faces_J_per_m2": 0.47, "first_layer_above_highest_ceramic_atom_angstrom": 2.98, "first_layer_to_nearest_ceramic_atom": {"Sb–Na": {"least_angstrom": 3.67, "mean_angstrom": 3.96, "film_atoms": 8, "film_atoms_near_the_least": 5, "near_means_within_angstrom": 0.35}, "Sb–Cl": {"least_angstrom": 3.58, "mean_angstrom": 3.91, "film_atoms": 8, "film_atoms_near_the_least": 4, "near_means_within_angstrom": 0.35}}, "in_the_top_angstrom_of_a_cell_of_the_bare_face": "1 Cl and 1 Na", "area_angstrom2": 131.5, "film_principal_strains": [0.0503, -0.0352], "angle_as_laid_between_film_shortest_in_plane_bond_and_face_shortest_repeat_degrees": 27.9, "k_mesh": [3, 2, 1], "electron_barrier_with_HSE06_edges_eV": 3.34, "ceramic_HSE06_gap_on_its_mesh_eV": 6.65, "barrier_range_over_the_middle_atoms_eV": 0.27, "barrier_definition": "The bulk's HSE06 conduction edge, lined up on the electrostatic potential at the slab's middle atoms, less the slab's r²SCAN+rVV10 Fermi level. The range is the span of those atoms' line-ups. That span is between single sites of a thin, relaxed slab, and isn't the mean's error. In 173 test designs the innermost atoms alone moved the mean by at most about 0.25 eV.", "bulk_HSE06_and_r2SCAN_edges_seconds_on_16_CPUs": 3, "crystals": ["Sb is indexed in R-3m, with a = 4.328 Å, c = 11.344 Å, as DFT relaxed it. It started from the Crystallography Open Database's entry 9009655, which PET-MAD relaxed first."], "structure_relaxed_by_PET_MAD": {"cell_angstrom": [[7.873, 0.0, 0.0], [0.0, 16.702, 0.0], [0.0, 0.0, 31.16]], "elements": ["Na", "Na", "Na", "Na", "Na", "Na", "Cl", "Cl", "Cl", "Cl", "Cl", "Cl", "Na", "Na", "Na", "Na", "Na", "Na", "Cl", "Cl", "Cl", "Cl", "Cl", "Cl", "Na", "Na", "Na", "Na", "Na", "Na", "Cl", "Cl", "Cl", "Cl", "Cl", "Cl", "Na", "Na", "Na", "Na", "Na", "Na", "Cl", "Cl", "Cl", "Cl", "Cl", "Cl", "Na", "Na", "Na", "Na", "Na", "Na", "Cl", "Cl", "Cl", "Cl", "Cl", "Cl", "Sb", "Sb", "Sb", "Sb", "Sb", "Sb", "Sb", "Sb", "Sb", "Sb", "Sb", "Sb", "Sb", "Sb", "Sb", "Sb", "Sb", "Sb", "Sb", "Sb", "Sb", "Sb", "Sb", "Sb", "Sb", "Sb", "Sb", "Sb", "Sb", "Sb", "Sb", "Sb", "Sb", "Sb", "Sb", "Sb", "Sb", "Sb", "Sb", "Sb", "Sb", "Sb", "Sb", "Sb", "Sb", "Sb", "Sb", "Sb"], "positions_angstrom": [[1.963, 2.788, 5.679], [1.963, 8.356, 5.679], [1.963, 13.923, 5.679], [5.9, 2.788, 5.679], [5.9, 8.356, 5.679], [5.9, 13.923, 5.679], [1.975, 16.701, 5.5], [1.975, 5.567, 5.5], [1.975, 11.134, 5.5], [5.912, 16.701, 5.5], [5.912, 5.567, 5.5], [5.912, 11.134, 5.5], [0.01, 0.002, 7.423], [0.01, 5.57, 7.423], [0.01, 11.137, 7.423], [3.946, 0.002, 7.423], [3.946, 5.57, 7.423], [3.946, 11.137, 7.423], [7.873, 2.784, 7.505], [7.873, 8.351, 7.505], [7.873, 13.918, 7.505], [3.936, 2.784, 7.505], [3.936, 8.351, 7.505], [3.936, 13.918, 7.505], [1.968, 2.784, 9.481], [1.968, 8.351, 9.481], [1.968, 13.918, 9.481], [5.905, 2.784, 9.481], [5.905, 8.351, 9.481], [5.905, 13.918, 9.481], [1.968, 0.0, 9.481], [1.968, 5.567, 9.481], [1.968, 11.134, 9.481], [5.905, 0.0, 9.481], [5.905, 5.567, 9.481], [5.905, 11.134, 9.481], [7.89, 0.003, 11.502], [7.886, 5.571, 11.51], [7.889, 11.132, 11.51], [3.95, 0.0, 11.509], [3.954, 5.568, 11.503], [3.953, 11.14, 11.51], [7.882, 2.79, 11.477], [7.886, 8.349, 11.485], [7.881, 13.916, 11.458], [3.946, 2.779, 11.477], [3.944, 8.355, 11.458], [3.949, 13.923, 11.485], [1.977, 2.78, 13.318], [2.0, 8.357, 13.317], [1.958, 13.924, 13.306], [5.914, 2.794, 13.321], [5.894, 8.351, 13.305], [5.936, 13.919, 13.316], [1.983, 16.699, 13.45], [2.009, 5.569, 13.46], [1.996, 11.138, 13.455], [5.947, 16.703, 13.459], [5.921, 5.574, 13.451], [5.931, 11.134, 13.456], [7.944, 18.494, 16.491], [11.883, 16.366, 16.468], [7.948, 22.653, 16.471], [11.878, 20.525, 16.491], [7.946, 26.782, 16.484], [11.88, 24.737, 16.503], [7.943, 30.983, 16.502], [11.882, 28.936, 16.485], [13.235, 18.459, 17.991], [9.298, 16.385, 17.939], [13.235, 22.637, 17.942], [9.297, 20.562, 17.992], [13.233, 26.827, 17.966], [9.304, 24.722, 18.012], [13.24, 31.0, 18.01], [9.295, 28.896, 17.966], [10.787, 18.466, 20.369], [6.85, 16.378, 20.369], [10.787, 22.641, 20.369], [6.85, 20.554, 20.369], [10.787, 26.817, 20.369], [6.85, 24.729, 20.369], [10.787, 30.992, 20.369], [6.85, 28.904, 20.369], [8.162, 18.466, 21.879], [12.099, 16.378, 21.879], [8.162, 22.641, 21.879], [12.099, 20.554, 21.879], [8.162, 26.817, 21.879], [12.099, 24.729, 21.879], [8.162, 30.992, 21.879], [12.099, 28.904, 21.879], [13.411, 18.466, 24.15], [9.474, 16.378, 24.15], [13.411, 22.641, 24.15], [9.474, 20.554, 24.15], [13.411, 26.817, 24.15], [9.474, 24.729, 24.15], [13.411, 30.992, 24.15], [9.474, 28.904, 24.15], [10.787, 18.466, 25.66], [6.85, 16.378, 25.66], [10.787, 22.641, 25.66], [6.85, 20.554, 25.66], [10.787, 26.817, 25.66], [6.85, 24.729, 25.66], [10.787, 30.992, 25.66], [6.85, 28.904, 25.66]]}, "structure_relaxed_by_DFT": {"cell_angstrom": [[7.873, 0.0, 0.0], [0.0, 16.702, 0.0], [0.0, 0.0, 31.16]], "elements": ["Na", "Na", "Na", "Na", "Na", "Na", "Cl", "Cl", "Cl", "Cl", "Cl", "Cl", "Na", "Na", "Na", "Na", "Na", "Na", "Cl", "Cl", "Cl", "Cl", "Cl", "Cl", "Na", "Na", "Na", "Na", "Na", "Na", "Cl", "Cl", "Cl", "Cl", "Cl", "Cl", "Na", "Na", "Na", "Na", "Na", "Na", "Cl", "Cl", "Cl", "Cl", "Cl", "Cl", "Na", "Na", "Na", "Na", "Na", "Na", "Cl", "Cl", "Cl", "Cl", "Cl", "Cl", "Sb", "Sb", "Sb", "Sb", "Sb", "Sb", "Sb", "Sb", "Sb", "Sb", "Sb", "Sb", "Sb", "Sb", "Sb", "Sb", "Sb", "Sb", "Sb", "Sb", "Sb", "Sb", "Sb", "Sb", "Sb", "Sb", "Sb", "Sb", "Sb", "Sb", "Sb", "Sb", "Sb", "Sb", "Sb", "Sb", "Sb", "Sb", "Sb", "Sb", "Sb", "Sb", "Sb", "Sb", "Sb", "Sb", "Sb", "Sb"], "positions_angstrom": [[1.963, 2.788, 5.679], [1.963, 8.356, 5.679], [1.963, 13.923, 5.679], [5.9, 2.788, 5.679], [5.9, 8.356, 5.679], [5.9, 13.923, 5.679], [1.975, 16.701, 5.5], [1.975, 5.567, 5.5], [1.975, 11.134, 5.5], [5.912, 16.701, 5.5], [5.912, 5.567, 5.5], [5.912, 11.134, 5.5], [0.01, 0.002, 7.423], [0.01, 5.57, 7.423], [0.01, 11.137, 7.423], [3.946, 0.002, 7.423], [3.946, 5.57, 7.423], [3.946, 11.137, 7.423], [7.873, 2.784, 7.505], [7.873, 8.351, 7.505], [7.873, 13.918, 7.505], [3.936, 2.784, 7.505], [3.936, 8.351, 7.505], [3.936, 13.918, 7.505], [1.968, 2.784, 9.481], [1.968, 8.351, 9.481], [1.968, 13.918, 9.481], [5.905, 2.784, 9.481], [5.905, 8.351, 9.481], [5.905, 13.918, 9.481], [1.968, 0.0, 9.481], [1.968, 5.567, 9.481], [1.968, 11.134, 9.481], [5.905, 0.0, 9.481], [5.905, 5.567, 9.481], [5.905, 11.134, 9.481], [7.884, 0.003, 11.516], [7.885, 5.569, 11.53], [7.885, 11.13, 11.522], [3.949, -0.001, 11.531], [3.946, 5.564, 11.515], [3.948, 11.139, 11.521], [7.878, 2.788, 11.478], [7.881, 8.349, 11.494], [7.877, 13.916, 11.463], [3.942, 2.779, 11.48], [3.94, 8.354, 11.462], [3.944, 13.921, 11.494], [1.972, 2.784, 13.359], [2.002, 8.352, 13.36], [1.95, 13.917, 13.351], [5.911, 2.785, 13.359], [5.885, 8.353, 13.349], [5.937, 13.916, 13.36], [1.971, 16.705, 13.441], [2.002, 5.568, 13.466], [1.989, 11.132, 13.455], [5.94, 16.702, 13.467], [5.907, 5.566, 13.439], [5.924, 11.138, 13.453], [7.921, 18.492, 16.449], [11.863, 16.362, 16.447], [7.926, 22.66, 16.447], [11.857, 20.526, 16.447], [7.924, 26.782, 16.441], [11.855, 24.738, 16.467], [7.918, 30.983, 16.466], [11.86, 28.94, 16.441], [13.196, 18.456, 17.962], [9.262, 16.385, 17.923], [13.198, 22.633, 17.923], [9.26, 20.564, 17.96], [13.199, 26.832, 17.931], [9.258, 24.727, 17.996], [13.195, 30.994, 17.995], [9.262, 28.889, 17.932], [10.796, 18.466, 20.309], [6.859, 16.378, 20.309], [10.796, 22.641, 20.309], [6.859, 20.554, 20.309], [10.796, 26.817, 20.309], [6.859, 24.729, 20.309], [10.796, 30.992, 20.309], [6.859, 28.904, 20.309], [8.171, 18.466, 21.82], [12.108, 16.378, 21.82], [8.171, 22.641, 21.82], [12.108, 20.554, 21.82], [8.171, 26.817, 21.82], [12.108, 24.729, 21.82], [8.171, 30.992, 21.82], [12.108, 28.904, 21.82], [13.42, 18.466, 24.091], [9.483, 16.378, 24.091], [13.42, 22.641, 24.091], [9.483, 20.554, 24.091], [13.42, 26.817, 24.091], [9.483, 24.729, 24.091], [13.42, 30.992, 24.091], [9.483, 28.904, 24.091], [10.796, 18.466, 25.601], [6.859, 16.378, 25.601], [10.796, 22.641, 25.601], [6.859, 20.554, 25.601], [10.796, 26.817, 25.601], [6.859, 24.729, 25.601], [10.796, 30.992, 25.601], [6.859, 28.904, 25.601]]}, "run_times": ["search of a film's placings with PET-MAD (108 atoms): 76 s on 16 vCPUs (AMD EPYC).", "r²SCAN+rVV10 relaxation of a slab, 5 runs (48 to 108 atoms): 45 to 396 s each on 16 vCPUs (AMD EPYC, Intel Xeon).", "r²SCAN+rVV10 levels of a slab (108 atoms): 87 s on 16 vCPUs (Intel Xeon)."]}